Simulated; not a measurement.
{"series": "Ions by the loss of Cp from MCp2Cl2, in the gas", "what_changes": "the central atom, M", "about": "These values are gathered from the members' own records, and the series may have further members that aren't given here. A pair of members is compared in the methods that have both. The methods disagree on it if two put it in opposite orders, each by more than any stated margin, and it's otherwise too close to tell if one is within that margin. Signs are counted likewise. A percentage is null where the mean size is within the margin. Agreement between methods doesn't show that they're right.", "quantities": [{"quantity": "the threshold at 0 K of dissociative attachment, with the electron on what is lost, in eV", "methods_and_checks": ["A threshold is the least energy that an electron has to bring for the parts at rest, with no barrier or resonance calculated, and a negative one means that the step gives out energy. Single points in PySCF, in a triple-zeta basis with diffuse functions (quadruple zeta for CCSD(T)), on ωB97X-D3(BJ) structures, with a shared spin–orbit shift and, unless the value is vertical, zero-point energy. A member may never have been made. Each ion has the lowest form that any start reached. Other isomers weren't searched for, and may lie lower. Thresholds of attachment aren't checked against measurements."], "members": [{"member": "e⁻ + TiCp2Cl2 → TiCpCl2 + Cp⁻", "ωB97M-V": 0.37, "PBE0-D3(BJ)": 0.51, "r²SCAN-D4": 0.65, "B2GP-PLYP-D3(BJ)": 1.02}, {"member": "e⁻ + ZrCp2Cl2 → ZrCpCl2 + Cp⁻", "ωB97M-V": 1.97, "PBE0-D3(BJ)": 1.93, "r²SCAN-D4": 1.85, "B2GP-PLYP-D3(BJ)": 2.15}, {"member": "e⁻ + HfCp2Cl2 → HfCpCl2 + Cp⁻", "ωB97M-V": 2.23, "PBE0-D3(BJ)": 2.14, "r²SCAN-D4": 2.03, "B2GP-PLYP-D3(BJ)": 2.34}, {"member": "e⁻ + MoCp2Cl2 → MoCpCl2 + Cp⁻", "ωB97M-V": 0.76, "PBE0-D3(BJ)": 0.72, "r²SCAN-D4": 0.65, "B2GP-PLYP-D3(BJ)": 1.3}], "agreement": {"margin": 0.05, "all methods": {"on_each_member's_sign": {"agree": 4, "disagree": 0}, "on_each_pair's_order": {"agree": 5, "disagree": 0, "too_close_to_tell": 1}}, "PBE0-D3(BJ) against ωB97M-V": {"on_each_member's_sign": {"agree": 4, "disagree": 0}, "on_each_pair's_order": {"agree": 6, "disagree": 0}, "mean_difference": -0.0075, "mean_absolute_difference_as_percent_of_the_mean_size": 5.8, "mean_absolute_difference_in_changes_between_members_as_percent_of_their_mean_size": 10.2}, "r²SCAN-D4 against ωB97M-V": {"on_each_member's_sign": {"agree": 4, "disagree": 0}, "on_each_pair's_order": {"agree": 5, "disagree": 0, "too_close_to_tell": 1}, "mean_difference": -0.0375, "mean_absolute_difference_as_percent_of_the_mean_size": 13.3, "mean_absolute_difference_in_changes_between_members_as_percent_of_their_mean_size": 21.4}, "B2GP-PLYP-D3(BJ) against ωB97M-V": {"on_each_member's_sign": {"agree": 4, "disagree": 0}, "on_each_pair's_order": {"agree": 6, "disagree": 0}, "mean_difference": 0.37, "mean_absolute_difference_as_percent_of_the_mean_size": 27.8, "mean_absolute_difference_in_changes_between_members_as_percent_of_their_mean_size": 29.2}}}, {"quantity": "the threshold at 0 K of dissociative ionisation, in eV", "methods_and_checks": ["A threshold is the least energy that an electron has to bring for the parts at rest, with no barrier or resonance calculated, and a negative one means that the step gives out energy. Single points in PySCF, in a triple-zeta basis with diffuse functions (quadruple zeta for CCSD(T)), on ωB97X-D3(BJ) structures, with a shared spin–orbit shift and, unless the value is vertical, zero-point energy. A member may never have been made. Each ion has the lowest form that any start reached. Other isomers weren't searched for, and may lie lower. The check that follows covers only the members that are marked as within it. On 16 measured thresholds of dissociative ionisation (of halomethanes, three hydrides and three carbonyls), ωB97M-V is off by a mean of 0.25 eV (2.1%), which passes the limit of 3% that was set beforehand, as do its trends."], "members": [{"member": "e⁻ + TiCp2Cl2 → TiCpCl2⁺ + Cp + 2 e⁻", "ωB97M-V": 10.05, "PBE0-D3(BJ)": 9.97, "r²SCAN-D4": 9.88, "B2GP-PLYP-D3(BJ)": 10.35}, {"member": "e⁻ + ZrCp2Cl2 → ZrCpCl2⁺ + Cp + 2 e⁻", "ωB97M-V": 10.67, "PBE0-D3(BJ)": 10.53, "r²SCAN-D4": 10.43, "B2GP-PLYP-D3(BJ)": 10.84}, {"member": "e⁻ + HfCp2Cl2 → HfCpCl2⁺ + Cp + 2 e⁻", "ωB97M-V": 10.73, "PBE0-D3(BJ)": 10.6, "r²SCAN-D4": 10.53, "B2GP-PLYP-D3(BJ)": 10.89}, {"member": "e⁻ + MoCp2Cl2 → MoCpCl2⁺ + Cp + 2 e⁻", "ωB97M-V": 9.89, "PBE0-D3(BJ)": 9.67, "r²SCAN-D4": 9.45, "B2GP-PLYP-D3(BJ)": 10.24}], "agreement": {"margin": 0.05, "all methods": {"on_each_member's_sign": {"agree": 4, "disagree": 0}, "on_each_pair's_order": {"agree": 5, "disagree": 0, "too_close_to_tell": 1}}, "PBE0-D3(BJ) against ωB97M-V": {"on_each_member's_sign": {"agree": 4, "disagree": 0}, "on_each_pair's_order": {"agree": 6, "disagree": 0}, "mean_difference": -0.143, "mean_absolute_difference_as_percent_of_the_mean_size": 1.4, "mean_absolute_difference_in_changes_between_members_as_percent_of_their_mean_size": 13.7}, "r²SCAN-D4 against ωB97M-V": {"on_each_member's_sign": {"agree": 4, "disagree": 0}, "on_each_pair's_order": {"agree": 6, "disagree": 0}, "mean_difference": -0.263, "mean_absolute_difference_as_percent_of_the_mean_size": 2.5, "mean_absolute_difference_in_changes_between_members_as_percent_of_their_mean_size": 27.1}, "B2GP-PLYP-D3(BJ) against ωB97M-V": {"on_each_member's_sign": {"agree": 4, "disagree": 0}, "on_each_pair's_order": {"agree": 5, "disagree": 0, "too_close_to_tell": 1}, "mean_difference": 0.245, "mean_absolute_difference_as_percent_of_the_mean_size": 2.4, "mean_absolute_difference_in_changes_between_members_as_percent_of_their_mean_size": 22.3}}}, {"quantity": "the threshold at 0 K of dissociative attachment, with the electron on what remains, in eV", "methods_and_checks": ["A threshold is the least energy that an electron has to bring for the parts at rest, with no barrier or resonance calculated, and a negative one means that the step gives out energy. Single points in PySCF, in a triple-zeta basis with diffuse functions (quadruple zeta for CCSD(T)), on ωB97X-D3(BJ) structures, with a shared spin–orbit shift and, unless the value is vertical, zero-point energy. A member may never have been made. Each ion has the lowest form that any start reached. Other isomers weren't searched for, and may lie lower. Thresholds of attachment aren't checked against measurements."], "members": [{"member": "e⁻ + TiCp2Cl2 → TiCpCl2⁻ + Cp", "ωB97M-V": 0.59, "PBE0-D3(BJ)": 0.8, "r²SCAN-D4": 0.98, "B2GP-PLYP-D3(BJ)": 1.53}, {"member": "e⁻ + ZrCp2Cl2 → ZrCpCl2⁻ + Cp", "note": "The singlet of ZrCpCl2⁻ lies too close to its triplet to be sure of its spin.", "ωB97M-V": 2.83, "PBE0-D3(BJ)": 2.7, "r²SCAN-D4": 2.55, "B2GP-PLYP-D3(BJ)": 3.13}, {"member": "e⁻ + HfCp2Cl2 → HfCpCl2⁻ + Cp", "note": "The methods disagree on the spin of HfCpCl2⁻: the triplet is lower in r²SCAN-D4, by up to 0.02 eV. The relaxed HfCpCl2⁻ is taken as the singlet in every method.", "ωB97M-V": 3.29, "PBE0-D3(BJ)": 3.19, "r²SCAN-D4": 3.05, "B2GP-PLYP-D3(BJ)": 3.4}, {"member": "e⁻ + MoCp2Cl2 → MoCpCl2⁻ + Cp", "ωB97M-V": 0.76, "PBE0-D3(BJ)": 0.83, "r²SCAN-D4": 0.72, "B2GP-PLYP-D3(BJ)": 1.37}], "agreement": {"margin": 0.05, "all methods": {"on_each_member's_sign": {"agree": 4, "disagree": 0}, "on_each_pair's_order": {"agree": 5, "disagree": 1}}, "PBE0-D3(BJ) against ωB97M-V": {"on_each_member's_sign": {"agree": 4, "disagree": 0}, "on_each_pair's_order": {"agree": 5, "disagree": 0, "too_close_to_tell": 1}, "mean_difference": 0.0125, "mean_absolute_difference_as_percent_of_the_mean_size": 6.8, "mean_absolute_difference_in_changes_between_members_as_percent_of_their_mean_size": 11.7}, "r²SCAN-D4 against ωB97M-V": {"on_each_member's_sign": {"agree": 4, "disagree": 0}, "on_each_pair's_order": {"agree": 5, "disagree": 1}, "mean_difference": -0.0425, "mean_absolute_difference_as_percent_of_the_mean_size": 12.7, "mean_absolute_difference_in_changes_between_members_as_percent_of_their_mean_size": 21.7}, "B2GP-PLYP-D3(BJ) against ωB97M-V": {"on_each_member's_sign": {"agree": 4, "disagree": 0}, "on_each_pair's_order": {"agree": 5, "disagree": 1}, "mean_difference": 0.49, "mean_absolute_difference_as_percent_of_the_mean_size": 26.2, "mean_absolute_difference_in_changes_between_members_as_percent_of_their_mean_size": 27.5}}}]}